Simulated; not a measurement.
{"formula": "Y3MnAlS7", "space_group": "P6_3", "property": "Bader charges", "method": {"name": "r²SCAN, with Bader's analysis of the density", "program": "our DFT code", "known_error": "In our tests on over 100 crystals, our DFT code's and VASP's mean charges of an element differed by 0.01 e in the median, and by about 0.3 e at most, in perchlorates, where our DFT code's match a calculation with all the electrons."}, "notes": ["Sites are numbered by element in the order of the structure's list, and are given only where an element's atoms differ by 0.05 e or more.", "A Bader charge is not an oxidation state: in a salt it's usually smaller, and in an alloy it also counts how the atoms share the space.", "Our own script averages the atoms' charges, and gives any maximum of the density on a bond between two like atoms of a non-metal or metalloid to those atoms.", "The remaining notes are on the crystal's structure and ground state.", "r²SCAN can choose the wrong magnetic order, or give one to a crystal that really has none."], "caution": "The crystal's structure or ground state is in some doubt; see the notes after the results.", "values": {"mean_charges_e": {"Y": 2.06, "Mn": 1.2, "Al": 2.36, "S": -1.39}, "charges_of_unlike_sites_e": {"S1": -1.45, "S2": -1.44, "S3": -1.33}, "mean_basin_volumes_Å3": {"Y": 14.6, "Mn": 10.7, "Al": 4.9, "S": 27.2}}, "structure": {"cell": {"a": 9.683, "c": 6.148}, "sites": [["Y", "6c", 0.1514, 0.3799, 0], ["Mn", "2a", 0, 0, 0.3217], ["Al", "2b", "1/3", "2/3", 0.4241], ["S", "2b", "1/3", "2/3", 0.7875], ["S", "6c", 0.0934, 0.5733, 0.2679], ["S", "6c", 0.1043, 0.2425, 0.5876]], "relaxed_in": "r²SCAN", "starting_structure": "a calculated one from the Materials Project"}, "ground_state": {"method": "r²SCAN", "program": "our DFT code", "energy_above_hull_meV_per_atom": 12, "magnetic_order": "antiferromagnetic"}, "notes_on_the_results": {"notes": ["The remaining notes are on the crystal's structure and ground state.", "Without a U, the gap in r²SCAN of a compound with moments on an open d shell can be several times too narrow."]}, "run_times": {"this_property": ["Our DFT code, r²SCAN single point with Bader charges (24 atoms, 96 k-points, spin-polarised): 40 s on 16 vCPUs (AMD EPYC)."]}}